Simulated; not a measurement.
{"formula": "CaCuIn2", "space_group": "Cmcm", "property": "pair of antisites", "of": {"defect": "Cu and In on each other's sites", "charge": 0}, "method": {"name": "r²SCAN supercell, relaxed in a fixed cell", "program": "dft", "known_error": "It wasn't checked against measurement; in our tests larger cells changed it by up to 0.52 eV, and may change it by more where the two atoms aren't neighbours or leave their sites."}, "notes": ["Two nearby atoms of unlike elements, from among Ca, Cu and In, were exchanged in a supercell of 48 atoms that repeats every 10.7 Å, and all atoms were relaxed in the fixed cell."], "values": {"energy_to_exchange_two_nearby_atoms_eV": 0.8}, "structure": {"cell": {"a": 4.432, "b": 10.74, "c": 7.431}, "sites": [["Ca", "4c", 0, 0.067, 0.25], ["Cu", "4c", 0, 0.7846, 0.25], ["In", "8f", 0, 0.3557, 0.0516]], "relaxed_in": "r²SCAN", "starting_structure": "a measured one from the Crystallography Open Database"}, "ground_state": {"method": "r²SCAN", "program": "dft", "energy_above_hull_meV_per_atom": 39, "magnetic_order": "none"}, "notes_on_the_results": {"notes": ["The cheapest pair that stays exchanged is Cu–In (2.70 Å), whose exchange takes 0.80 eV.", "The mean distance to the atoms that were nearest to each site goes from 2.75 to 2.93 Å with In on Cu's site (5 In and 1 Cu, which end at 2.68 to 3.09 Å) and from 2.80 to 2.69 Å with Cu on In's site (2 In and 2 Cu). The only distance that shortens by 0.4 Å or more, to under 3.6 Å, is Ca–In, from 4.04 to 3.60 Å.", "A learned potential (PET-OMat) gave DFT its first guesses, and found no other low minimum by pushing the atoms around this pair, leaving aside any in which it goes back. Also relaxed: Cu–In (2.77 Å), 0.09 eV higher; Ca–In (3.26 Å), 1.06 eV higher; Ca–Cu (4.04 Å), 3.44 eV higher. Part of that comparison is only on the relaxation's coarser k-points. Ca–Cu (3.22 Å) and Ca–Cu (3.03 Å) don't count, since on relaxing one of the two atoms goes back to its own site. Further pairs were relaxed only with that potential, which puts Ca–In (3.43 Å) and Ca–In (3.50 Å) higher, though it can misrank them."]}, "run_times": {"this_property": ["The learned potential PET-OMat, relaxations of a supercell with an antisite pair, 2 runs (48 atoms): 31 s (1 defect position) and 38 s (7 defect positions) on 16 vCPUs.", "r²SCAN relaxation in a fixed cell, 9 runs (48 atoms, 16 k-points): from 28 s (4 steps) to 1.8 min (17 steps) on 16 vCPUs (AMD EPYC), summing to 8.1 min.", "r²SCAN single point, 18 runs: from 11 s (8 atoms, 864 k-points) to 4.2 min (48 atoms, 144 k-points) on 16 vCPUs (AMD EPYC), summing to 27 min.", "r²SCAN single point (8 atoms, 96 k-points): 13 s on 4 vCPUs (Intel Xeon).", "Together these used 9.7 vCPU-hours.", "Its runs, timed or not, include those on the perfect crystal."]}}